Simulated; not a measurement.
{"formula": "Ag2InGaTe4", "space_group": "I-4", "property": "large polarons", "method": {"name": "r²SCAN+rVV10, by Fröhlich's model and Feynman's solution of it, from the band masses, the Born charges and the vibrations at Γ, with the response to a field in r²SCAN", "program": "dft", "known_error": "In our tests on six simple semiconductors and halides, the electrons' coupling lay within 20% of the value that follows from measurements in five (listed by Devreese, arXiv:cond-mat/0004497) and was half of it in CuCl (whose measured phonon we took from memory), and holes, edges of d or f bands and compounds of Pb, Bi or Po weren't tested."}, "notes": ["Spin–orbit coupling is left out. Where an edge is made of the levels of In or Te, other than s levels, it can change that carrier's mass severalfold, and the other values change with the mass.", "Masses are in electron masses, at the polar phonons' energy from each band edge, and α is the Fröhlich coupling. The model leaves out short-range forces, which can trap a carrier whatever its α.", "The remaining notes are on the crystal's structure and ground state.", "r²SCAN+rVV10 puts Cu's and Ag's filled d levels too high, so such a compound's gap is typically 0.6 to 1.1 eV too narrow, and can close.", "With spin–orbit coupling a gap in r²SCAN+rVV10 is usually too narrow, so it needn't be nearer the real one than the gap without."], "caution": "Some of these results are doubtful; see the notes after them.", "structure": {"cell": {"a": 6.398, "c": 12.418}, "sites": [["Ag", "2a", 0, 0, 0], ["Ag", "2c", 0, 0.5, 0.25], ["In", "2b", 0, 0, 0.5], ["Ga", "2d", 0, 0.5, 0.75], ["Te", "8g", 0.2373, 0.2573, 0.8697]], "relaxed_in": "r²SCAN+rVV10", "starting_structure": "a calculated one from the Materials Project"}, "values": {"electron_frohlich_coupling": 0.133, "electron_polaron_binding_meV": 2.8, "electron_polaron_mass_m_e": 0.076, "hole_frohlich_coupling": 0.265, "hole_polaron_binding_meV": 5.6, "hole_polaron_mass_m_e": 0.31, "mean_longitudinal_polar_phonon_meV": 21}, "ground_state": {"method": "r²SCAN+rVV10", "program": "dft", "energy_above_hull_meV_per_atom": 2, "magnetic_order": "none"}, "notes_on_the_results": {"notes": ["ε∞ is 9.82 and ε₀ is 12.1, and 1/ε∞ − 1/ε₀, as a mean over directions, is 0.0191. The longitudinal polar modes that screen most lie between 17 and 26 meV.", "Electrons, at Γ: the conductivity mass is 0.075, and α uses ⟨√m⟩² = 0.073. Summed over the polar modes, α is 0.13, and with a mean phonon of 21 meV the length √(ħ/2mω) is 49.9 Å. The polaron is bound by 2.8 meV, and its mass is 0.076.", "Holes, at Γ: the conductivity mass is 0.29, and α uses ⟨√m⟩² = 0.30. Summed over the polar modes, α is 0.27, and with a mean phonon of 21 meV the length √(ħ/2mω) is 24.6 Å. The polaron is bound by 5.6 meV, and its mass is 0.31. With the band's anisotropy, the coupling adds to the polaron's mass, to first order, as α = 0.36 would in a round band. By direction and band, the masses run from about 0.070 to 0.56 or more, so one mass stands for them only roughly.", "Each band within 0.12 eV of an edge is calculated out to 0.4 Å⁻¹ from it, and interpolated smoothly between the calculated directions. The conductivity mass is from the carriers' mean squared speed in those bands, by Boltzmann's weights. Their kT is set to two fifths of the phonons' energy, so that a parabolic band's current would be carried at that energy.", "For the coupling and the range of masses, a band is taken as a parabola in each direction, which understates α and the polaron's mass where it flattens further out. Where it doesn't reach the phonons' energy, the parabola is fitted where it comes nearest to that, and is rough. In the coupling, a split-off band counts by its Boltzmann factor at 300 K, or is left out if it's over 0.04 eV away and flat in some direction. A polaron's mass is the conductivity mass times the factor that Feynman's whole solution gives for the ellipsoid that best fits its band.", "With so narrow a calculated gap, ε∞ and a light band's mass can be far off, and the polarons' values with them."]}, "run_times": {"this_property": ["r²SCAN+rVV10 finite-difference Γ-point phonons with their ground state (8 atoms, 144 k-points): 2.3 min on 16 vCPUs (AMD EPYC).", "r²SCAN DFPT permittivity and Born charges with their ground state (8 atoms, 144 k-points, further k-points of its own for the field's response): 73 s on 16 vCPUs (AMD EPYC).", "r²SCAN+rVV10 single point with band energies, 2 runs (8 atoms, 5×5×5 k-mesh): 32 s (bands at 49 k-points) and 84 s (bands at 169 k-points) on 4 vCPUs.", "Together these used 64 vCPU-minutes."]}}